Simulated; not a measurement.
{"formula": "Ba7AgGa5Se15", "space_group": "P31c", "property": "electric field gradients and quadrupole couplings", "method": {"name": "r²SCAN+rVV10", "program": "dft", "known_error": "In our tests on 74 crystals, 83 quadrupole couplings of various elements lay typically 10% from the measured ones, and within 25% four times in five, though small ones can be far off."}, "notes": ["The gradients are for atoms at rest. Vzz is the tensor's principal value of largest size. A coupling is the size of eQVzz/h, for the isotope's tabulated quadrupole moment Q (Stone, IAEA, INDC(NDS)-0833, 2021). A site's number counts its element's sites in the structure's order.", "The remaining notes are on the crystal's structure and ground state.", "r²SCAN+rVV10 puts Cu's and Ag's filled d levels too high, so such a compound's gap is typically 0.6 to 1.1 eV too narrow, and can close."], "caution": "Some of these results are doubtful; see the notes after them.", "values": {"sites": {"Ag": {"Vzz_1e21_V_per_m2": 12.4, "asymmetry": 0.0}, "Ba1": {"Vzz_1e21_V_per_m2": -3.35, "asymmetry": 0.0, "isotope": "137Ba", "quadrupole_coupling_size_MHz": 19.1, "highest_NQR_line_MHz": 9.55}, "Ba2": {"Vzz_1e21_V_per_m2": -9.63, "asymmetry": 0.74, "isotope": "137Ba", "quadrupole_coupling_size_MHz": 55.0, "highest_NQR_line_MHz": 29.9}, "Ba3": {"Vzz_1e21_V_per_m2": -7.46, "asymmetry": 0.92, "isotope": "137Ba", "quadrupole_coupling_size_MHz": 42.6, "highest_NQR_line_MHz": 24.1}, "Ga1": {"Vzz_1e21_V_per_m2": -0.06, "asymmetry": 0.0, "Vzz_axis": "along c (towards a neighbouring Se)", "isotope": "69Ga", "quadrupole_coupling_size_MHz": 0.247, "highest_NQR_line_MHz": 0.124}, "Ga2": {"Vzz_1e21_V_per_m2": -3.92, "asymmetry": 0.0, "Vzz_axis": "along c (towards a neighbouring Se)", "isotope": "69Ga", "quadrupole_coupling_size_MHz": 16.2, "highest_NQR_line_MHz": 8.11}, "Ga3": {"Vzz_1e21_V_per_m2": -2.64, "asymmetry": 0.57, "Vzz_axis": "at 17° to its shortest bond (to Se)", "isotope": "69Ga", "quadrupole_coupling_size_MHz": 10.9, "highest_NQR_line_MHz": 5.74}, "Se1": {"Vzz_1e21_V_per_m2": 22.7, "asymmetry": 0.0}, "Se2": {"Vzz_1e21_V_per_m2": 28.1, "asymmetry": 0.0}, "Se3": {"Vzz_1e21_V_per_m2": 3.94, "asymmetry": 0.0}, "Se4": {"Vzz_1e21_V_per_m2": 20.1, "asymmetry": 0.07}, "Se5": {"Vzz_1e21_V_per_m2": -19.9, "asymmetry": 0.49}, "Se6": {"Vzz_1e21_V_per_m2": -20.1, "asymmetry": 0.38}, "Se7": {"Vzz_1e21_V_per_m2": 17.2, "asymmetry": 0.95}}}, "structure": {"cell": {"a": 10.023, "c": 18.683}, "sites": [["Ag", "2b", "1/3", "2/3", -0.0012], ["Ba", "2a", 0, 0, 0.0348], ["Ba", "6c", 0.0263, 0.4244, 0.6487], ["Ba", "6c", 0.08, 0.7269, 0.84], ["Ga", "2a", 0, 0, 0.227], ["Ga", "2b", "1/3", "2/3", 0.2785], ["Ga", "6c", 0.1094, 0.4637, 0.4501], ["Se", "2a", 0, 0, 0.3566], ["Se", "2b", "1/3", "2/3", 0.1541], ["Se", "2b", "1/3", "2/3", 0.7491], ["Se", "6c", 0.0159, 0.7875, 0.675], ["Se", "6c", 0.1049, 0.4388, 0.3211], ["Se", "6c", 0.1189, 0.6899, 0.4984], ["Se", "6c", 0.1209, 0.375, 0.9927]], "relaxed_in": "r²SCAN+rVV10", "starting_structure": "a calculated one from the Materials Project"}, "ground_state": {"method": "r²SCAN+rVV10", "program": "dft", "energy_above_hull_meV_per_atom": 0, "magnetic_order": "none"}, "notes_on_the_results": {"notes": ["By Löwdin's projections, Ga1's p orbital along the axis of Vzz holds 0.62 electrons, and the two across it 0.60 each on average; Ga2's p orbital along the axis of Vzz holds 0.60 electrons, and the two across it 0.59 each on average; Ga3's p orbital along the axis of Vzz holds 0.61 electrons, and the two across it 0.61 each on average. These counts move charge from anions to cations, so they compare only between sites with like neighbours, and to about 0.03 electron. In our tests an imbalance of under 0.2 electron followed the gradient poorly.", "Where the asymmetry is near 1, Vzz's sign and axis say little."]}, "run_times": {"this_property": ["r²SCAN+rVV10 single point with electric field gradients (56 atoms, 32 k-points): 93 s on 16 vCPUs (AMD EPYC).", "r²SCAN+rVV10 single point (56 atoms, 32 k-points): 2.5 min on 16 vCPUs (AMD EPYC).", "Together these used 65 vCPU-minutes."]}}